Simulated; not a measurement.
{"formula": "BaCuZn4", "space_group": "C2/m", "property": "Bader charges", "method": {"name": "r²SCAN, with Bader's analysis of the density", "program": "our DFT code", "known_error": "In our tests on over 100 crystals, our DFT code's and VASP's mean charges of an element differed by 0.01 e in the median, and by about 0.3 e at most, in perchlorates, where our DFT code's match a calculation with all the electrons."}, "notes": ["Sites are numbered by element in the order of the structure's list, and are given only where an element's atoms differ by 0.05 e or more.", "A Bader charge is not an oxidation state: in a salt it's usually smaller, and in an alloy it also counts how the atoms share the space.", "Our own script averages the atoms' charges, and gives any maximum of the density on a bond between two like atoms of a non-metal or metalloid to those atoms.", "Electrons between the atoms, as in an electride, count as an atom's unless the density has a maximum there."], "values": {"mean_charges_e": {"Ba": 1.18, "Cu": -0.29, "Zn": -0.22}, "charges_of_unlike_sites_e": {"Zn1": -0.05, "Zn2": -0.33, "Zn3": -0.25}, "mean_basin_volumes_Å3": {"Ba": 29.7, "Cu": 14.9, "Zn": 19.6}}, "structure": {"cell": {"a": 16.07, "b": 6.568, "c": 4.786, "beta": 102.54}, "sites": [["Ba", "4i", 0.2192, 0, 0.1663], ["Cu", "4i", 0.4512, 0, 0.247], ["Zn", "4g", 0, 0.1958, 0], ["Zn", "4i", 0.3868, 0, 0.7378], ["Zn", "8j", 0.0865, 0.186, 0.5519]], "relaxed_in": "r²SCAN", "starting_structure": "a calculated one from the Alexandria database"}, "ground_state": {"method": "r²SCAN", "program": "our DFT code", "energy_above_hull_meV_per_atom": 110, "magnetic_order": "none"}, "run_times": {"this_property": ["Our DFT code, r²SCAN single point with Bader charges (12 atoms, 384 k-points): 48 s on 16 vCPUs (Intel Xeon)."]}}